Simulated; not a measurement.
{"formula": "Sc6PdAg5", "space_group": "Cmmm", "property": "plasma frequency and Fermi velocity", "method": {"name": "r²SCAN", "program": "The DFT code and BoltzTraP2 26.3.1", "known_error": "In our tests on 28 metals, its plasma frequencies missed the measured ones by 13% in the median and were mostly too high, most of all in the magnets Fe and FeSn, at 1.7 and 2.6 times the measured."}, "notes": ["BoltzTraP2 interpolated the bands from 2620 irreducible k-points. The sums over the Fermi surface are at 300 K, without spin–orbit coupling. The plasma frequency is Drude's, unscreened. All electrons are taken to have one mean free path λ, which isn't calculated. Correlations that make electrons heavier are left out."], "structure": {"cell": {"a": 4.797, "b": 14.39, "c": 6.8}, "sites": [["Sc", "4k", 0, 0, 0.2426], ["Sc", "8n", 0, 0.3371, 0.2469], ["Pd", "2b", 0.5, 0, 0], ["Ag", "2c", 0.5, 0, 0.5], ["Ag", "4i", 0, 0.1704, 0], ["Ag", "4j", 0, 0.1676, 0.5]], "relaxed_in": "r²SCAN", "starting_structure": "a calculated one from the Alexandria database"}, "values": {"plasma_frequency_eV": 4.52, "rms_fermi_velocity_1e5_m_per_s": 4.8, "resistivity_times_mean_free_path_1e-16_ohm_m2": 12.3, "lowest_plasma_frequency_eV": 4.19, "highest_plasma_frequency_eV": 4.98, "resistivity_times_mean_free_path_along_best_axis_1e-16_ohm_m2": 10.6, "resistivity_times_mean_free_path_along_worst_axis_1e-16_ohm_m2": 13.9}, "ground_state": {"method": "r²SCAN", "program": "dft", "energy_above_hull_meV_per_atom": 3, "magnetic_order": "none"}, "notes_on_the_results": {"notes": ["The plasma frequency is 4.98 eV along c, 4.35 along a and 4.19 along b, with a root mean square of 4.52. On their own k-mesh, these sums have 0.66 states per eV and atom at the Fermi level.", "The resistivity times λ is 10.6 × 10⁻¹⁶ Ω m² along c, 13.0 along a and 13.9 along b, with a harmonic mean of 12.3."]}, "run_times": {"this_property": ["r²SCAN single point with band energies, 12 runs (12 atoms, 192 k-points): from 12 s (bands at 70 k-points) to 38 s (bands at 873 k-points) on 16 vCPUs (AMD EPYC), summing to 4.7 min.", "BoltzTraP2, band interpolation and Boltzmann transport, 5 runs (12 atoms, 11 bands): from 5 s (70 irreducible k-points) to 49 s (2,620 irreducible k-points) on 4 vCPUs (AMD EPYC), summing to 77 s.", "Together these used 80 vCPU-minutes."]}}